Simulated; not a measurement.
{"formula": "CdGaAsS", "space_group": "R3m", "property": "point defect", "of": {"defect": "Li on Cd's site"}, "method": {"name": "DD-RSH-CAM supercell at one k-point, with the atoms held where r²SCAN left them after a search in PBEsol, and corrected for its size", "program": "VASP 6.6.1, with our DFT code for the band gap and the permittivities, and pydefect 0.10.1 for the correction", "known_error": "Four deep acceptors' levels were 0.4 to 1.2 eV deeper than measured."}, "notes": ["Charges from +1 to −1 were calculated, in a supercell of 48 atoms whose images lie 10.8 Å apart. There, at one mean-value k-point, away from Γ, VASP relaxed ten defect structures with PBEsol, and then, with r²SCAN, the best at each charge that the defect held. A relaxation stops, often at its first step in the second functional, once it is predicted to gain under 4 meV more in the first or 8 meV in the second, and that gain is counted. One that runs out of steps may have up to 50 meV left. The size correction (after Kumagai and Oba) uses a static permittivity of 11.3 to 11.7 by axis.", "Only the nearest neighbours are listed, so longer bonds may be left out."], "structure": {"cell": {"a": 4.05, "c": 20.212}, "sites": [["Cd", "3a", 0, 0, 0], ["Ga", "3a", 0, 0, 0.4996], ["As", "3a", 0, 0, 0.8709], ["S", "3a", 0, 0, 0.3844]], "relaxed_in": "r²SCAN", "starting_structure": "a calculated one, made by putting other elements into a structure from the Materials Project or the Crystallography Open Database and relaxing it with the learned potential PET-OMat"}, "values": {"host_band_gap_eV": 1.63, "stable_charges": [0, -1], "further_charges_may_be_stable": true, "transition_levels": [{"charges": "0/-1", "above_valence_band_eV": 0.17, "below_conduction_band_eV": 1.46}]}, "ground_state": {"method": "r²SCAN", "program": "our DFT code", "energy_above_hull_meV_per_atom": 12, "magnetic_order": "none"}, "notes_on_the_results": {"notes": ["VASP then ran DD-RSH-CAM on two of the defect's structures and on the perfect cell, with the atoms held. Those are the states that were stable in r²SCAN or might become so, and the hybrid hasn't tested any other charge. The valence-band top is the perfect cell's highest level, moved by r²SCAN's step from its k-point to the true top, and the gap of 1.6 eV is DD-RSH-CAM's by our DFT code. DD-RSH-CAM's share of exact exchange falls from 100% at short range to 12% at long range, which is the inverse of the crystal's electronic permittivity, and is half way between at 0.4 Å.", "As the Fermi level rises through the gap, the defect's charge goes from 0 to −1. (0/−1) lies 0.17 eV above the valence-band top and 1.46 eV below the conduction-band bottom. No positive state was found to be stable in the gap (but no starting structure put a second hole into the first one's distortion).", "Counting from the valence-band top, the study from r²SCAN's energies, in HSE06's gap of 1.4 eV, has (0/−1) at 0.22 eV. That puts (0/−1) 1.17 eV below HSE06's conduction-band bottom. That study's energy at a charge of 0 isn't plain r²SCAN's, whose self-interaction tends to spread a carrier. The trapped hole's energy is taken from its orbital, as calculated in the same structure without that carrier.", "At a charge of −1, it has 3 S at 2.41 Å and 1 As at 2.62 Å, where Cd had 3 S at 2.56 Å and 1 As at 2.61 Å. At a charge of 0, with one unpaired electron and 69% of the atoms' spin on one As, it has 3 S at 2.35 Å, where Cd had 3 S at 2.56 Å and 1 As at 2.61 Å (of which 1 As is now 3.18 Å away), and lies 0.4 Å off the site.", "The remaining notes are on the crystal's structure and ground state.", "At its size, the gap in r²SCAN is typically 20 to 40% too narrow, by our tests, and can be under half the real one."]}, "run_times": {"this_property": ["Our DFT code, r²SCAN DFPT permittivity and Born charges with their ground state (4 atoms, 256 k-points, further k-points of its own for the field's response): 67 s on 4 vCPUs (AMD EPYC).", "Our DFT code, RPA@r²SCAN dielectric matrix at one q-point with its ground state (4 atoms, 4 k-points, 859 empty bands, 150 eV screening cutoff): 10 s on 4 vCPUs (Intel Xeon).", "Our DFT code, DD-RSH-CAM single point (4 atoms, 196 k-points): 17 s on 16 vCPUs (AMD EPYC).", "Our DFT code, DD-RSH-CAM's screened stand-in single point with band energies (4 atoms, 196 k-points, bands at 2 k-points): 31 s on 16 vCPUs (Intel Xeon).", "Our DFT code, r²SCAN single point (4 atoms, 108 k-points): 4 s on 4 vCPUs (AMD EPYC 9R45).", "Our DFT code, HSE06 single point with band energies (4 atoms, 196 k-points, bands at 2 k-points): 58 s on 16 vCPUs (Intel Xeon).", "Our DFT code, r²SCAN single point with band energies (4 atoms, 196 k-points, bands at 4 k-points): 4 s on 4 vCPUs (AMD EPYC).", "Our DFT code, r²SCAN DFPT Γ-point phonons, permittivity and Born charges with their ground state (4 atoms, 256 k-points, further k-points of its own for the field's response): 25 s on 16 vCPUs (AMD EPYC).", "pydefect, finite-size charge corrections, 13 runs: 1 to 3 s each on 4 vCPUs (AMD EPYC), summing to 22 s.", "Its runs, timed or not, include those on the perfect crystal, and the semilocal search for the defect's structures."]}}